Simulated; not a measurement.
{"formula": "TbIr4B4", "space_group": "P4_2/n", "property": "plasma frequency and Fermi velocity", "method": {"name": "r²SCAN", "program": "Our DFT code and BoltzTraP2 26.3.1", "known_error": "In our tests on 28 metals, its plasma frequencies missed the measured ones by 13% in the median and were mostly too high, most of all in the magnets Fe and FeSn, at 1.7 and 2.6 times the measured."}, "notes": ["BoltzTraP2 interpolated the bands from 324 irreducible k-points. The sums over the Fermi surface are at 300 K, without spin–orbit coupling. The plasma frequency is Drude's, unscreened. All electrons are taken to have one mean free path λ, which isn't calculated. Correlations that make electrons heavier are left out.", "The remaining notes are on the crystal's structure and ground state.", "Tb is calculated as trivalent, with its 4f electrons held in the core, so their moment and levels are left out. Its PAW file is pslibrary's, regenerated with an added f projector that was set by agreement with VASP.", "The ground state's values with spin–orbit coupling are our DFT code's without it, plus the changes that VASP finds in r²SCAN, since our DFT code can't add it with our PAW files that hold 4f electrons in the core."], "structure": {"origin_choice": 2, "cell": {"a": 7.604, "c": 3.962}, "sites": [["Tb", "2a", 0.25, 0.25, 0.25], ["Ir", "8g", 0.0895, 0.6408, 0.1381], ["B", "8g", 0.0273, 0.9072, 0.1399]], "relaxed_in": "r²SCAN", "starting_structure": "a calculated one from the Materials Project"}, "values": {"plasma_frequency_eV": 2.43, "rms_fermi_velocity_1e5_m_per_s": 3.43, "resistivity_times_mean_free_path_1e-16_ohm_m2": 30.8, "lowest_plasma_frequency_eV": 1.7, "highest_plasma_frequency_eV": 3.45, "resistivity_times_mean_free_path_along_best_axis_1e-16_ohm_m2": 16.9, "resistivity_times_mean_free_path_along_worst_axis_1e-16_ohm_m2": 52.3}, "ground_state": {"method": "r²SCAN", "program": "our DFT code", "energy_above_hull_meV_per_atom": 0, "magnetic_order_without_4f_moments": "none"}, "notes_on_the_results": {"notes": ["The plasma frequency is 1.70 eV in the ab plane and 3.45 along c, with a root mean square of 2.43. On their own k-mesh, these sums have 0.24 states per eV and atom at the Fermi level.", "The resistivity times λ is 52.3 × 10⁻¹⁶ Ω m² in the ab plane and 16.9 along c, with a harmonic mean of 30.8."]}, "run_times": {"this_property": ["Our DFT code, r²SCAN single point with band energies, 5 runs (18 atoms, 192 k-points): from 11 s (bands at 50 k-points) to 20 s (bands at 320 k-points) on 16 vCPUs (AMD EPYC), summing to 83 s.", "BoltzTraP2, band interpolation and Boltzmann transport, 3 runs (18 atoms, 6 bands): from 4 s (50 irreducible k-points) to 4 s (324 irreducible k-points) on 4 vCPUs (AMD EPYC), summing to 12 s.", "Together these used 23 vCPU-minutes."]}}